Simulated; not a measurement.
{"formula": "Cr2MnFeAl2", "space_group": "P4mm", "property": "electric field gradients and quadrupole couplings", "method": {"name": "r²SCAN", "program": "dft", "known_error": "In our tests on 74 crystals, none a known magnet or with a U, 83 quadrupole couplings lay typically 10% from the measured ones, but small ones can be far off, and in four salts with nearly degenerate d orbitals Fe's Mössbauer splittings were mostly 1.6 to 3 times too large."}, "notes": ["The gradients are for atoms at rest. Vzz is the tensor's principal value of largest size. A coupling is the size of eQVzz/h, for the isotope's tabulated quadrupole moment Q (Stone, IAEA, INDC(NDS)-0833, 2021). A site's number counts its element's sites in the structure's order.", "The gradients are those of the magnetic state, whose order, uneven filling of the orbitals or slight distortion can give a site a gradient or an asymmetry that the structure's symmetry forbids. Where it makes a site's atoms differ, the largest is given. An NQR line leaves out the hyperfine field of that order, which would split it.", "The remaining notes are on the crystal's structure and ground state.", "r²SCAN puts the magnetic metals Cr, Fe and Co too low in energy beside many of their compounds, so one that has been made can seem unstable, most of all where that element is among its competing phases.", "r²SCAN can give a metal moments that are too large, or that the real one lacks, and can choose the wrong order.", "r²SCAN's large moments on Cr made several metals' volumes over 5% too large in our tests."], "caution": "Some of these results are doubtful; see the notes after them.", "values": {"sites": {"Cr1": {"Vzz_1e21_V_per_m2": -1.64, "asymmetry": 0.18, "isotope": "53Cr", "quadrupole_coupling_size_MHz": 5.95, "highest_NQR_line_MHz": 2.99}, "Cr2": {"Vzz_1e21_V_per_m2": 1.82, "asymmetry": 0.6, "isotope": "53Cr", "quadrupole_coupling_size_MHz": 6.59, "highest_NQR_line_MHz": 3.49}, "Mn": {"Vzz_1e21_V_per_m2": 0.54, "asymmetry": 0.22, "isotope": "55Mn", "quadrupole_coupling_size_MHz": 4.31, "highest_NQR_line_MHz": 1.28}, "Fe": {"Vzz_1e21_V_per_m2": -4.35, "asymmetry": 0.95}, "Al1": {"Vzz_1e21_V_per_m2": 0.42, "asymmetry": 0.89, "Vzz_axis": "at right angles to c", "isotope": "27Al", "quadrupole_coupling_size_MHz": 1.49, "highest_NQR_line_MHz": 0.402}, "Al2": {"Vzz_1e21_V_per_m2": -0.7, "asymmetry": 0.2, "Vzz_axis": "along c", "isotope": "27Al", "quadrupole_coupling_size_MHz": 2.49, "highest_NQR_line_MHz": 0.741}}}, "structure": {"cell": {"a": 2.963, "c": 9.344}, "sites": [["Cr", "1a", 0, 0, 0], ["Cr", "1a", 0, 0, 0.3427], ["Mn", "1b", 0.5, 0.5, 0.5209], ["Fe", "1b", 0.5, 0.5, 0.8491], ["Al", "1a", 0, 0, 0.6993], ["Al", "1b", 0.5, 0.5, 0.1687]], "relaxed_in": "r²SCAN", "starting_structure": "a calculated one, made by putting other elements into a structure from the Materials Project or the Crystallography Open Database and relaxing it with the learned potential PET-OMat"}, "ground_state": {"method": "r²SCAN", "program": "dft", "energy_above_hull_meV_per_atom": 133, "magnetic_order": "antiferromagnetic"}, "notes_on_the_results": {"notes": ["By Löwdin's projections, Al1's p orbital along the axis of Vzz holds 0.84 electrons, and the two across it 0.93 each on average; Al2's p orbital along the axis of Vzz holds 0.96 electrons, and the two across it 0.81 each on average. These counts move charge from anions to cations, so they compare only between sites with like neighbours, and to about 0.03 electron. In our tests an imbalance of under 0.2 electron followed the gradient poorly.", "At Cr1, Cr2, Mn and Fe, a coarser mesh of k-points may change the gradient by up to a quarter, or by 0.04 × 10²¹ V/m² where it is small.", "Where the asymmetry is near 1, Vzz's sign and axis say little.", "The remaining notes are on the crystal's structure and ground state.", "In its magnetic order, a distortion strains the crystal by up to 0.9%, which is averaged out in the structure that is given."]}, "run_times": {"this_property": ["r²SCAN single point with electric field gradients, 2 runs (12 atoms, spin-polarised): 31 s (576 k-points) and 51 s (1,125 k-points) on 16 vCPUs (AMD EPYC).", "r²SCAN single point (12 atoms, 576 k-points, spin-polarised): 84 s on 16 vCPUs (Intel Xeon).", "Together these used 44 vCPU-minutes."]}}